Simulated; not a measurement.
{"formula": "Y3Ga5O12", "space_group": "Ia-3d", "property": "formation and cohesive energy", "units": {"formation energy": "eV per atom", "cohesive energy": "eV per atom"}, "notes": ["The measured volume is a single paper's, mostly at room temperature, and other papers' can differ from it by 1 or 2%.", "These energies are for 0 K, without zero-point motion, and without spin–orbit coupling unless their method names it.", "The starting structure is a measured one from the Crystallography Open Database, with 80 atoms in the primitive cell.", "A method without structure_from relaxed the crystal itself. Its time sums all of its runs on this crystal, with any search of magnetic orders. A method with structure_from starts from that ground state, whose runs its time leaves out, and so does one with relaxed_again_from, which then relaxes the crystal by its own method. Runs on elements and free atoms, which many crystals share, are mostly left out too. Machines differ, so like runs' times can differ severalfold. K-points are counted before symmetry."], "calculated": {"the local density approximation": [{"method": "LDA", "program": "our DFT code", "notes": ["Its PAW files were made for PBE, and in tests two programs' LDA formation energies typically differed by 0.01 eV per atom, and by 0.02 in oxides."], "values": {"formation energy": -2.906}, "volume_above_measured_percent": -3.3, "vCPU_hours": 0.77, "longest_run": "Our DFT code, LDA relaxation (80 atoms, 3×3×3 k-mesh, 5 steps): 94 s on 16 vCPUs (AMD EPYC)"}], "GGAs": [{"method": "BLYP", "program": "our DFT code", "values": {"formation energy": -2.599}, "volume_above_measured_percent": 6.5, "vCPU_hours": 0.74, "longest_run": "Our DFT code, BLYP relaxation (80 atoms, 3×3×3 k-mesh, 8 steps): 74 s on 16 vCPUs (AMD EPYC)"}, {"method": "PBE", "program": "VASP 6.6.1", "values": {"formation energy": -2.525}, "volume_above_measured_percent": 3.7}, {"method": "PBE", "program": "our DFT code", "values": {"formation energy": -2.53}, "volume_above_measured_percent": 3.4, "vCPU_hours": 0.56, "longest_run": "Our DFT code, PBE relaxation (80 atoms, 3×3×3 k-mesh, 5 steps): 63 s on 16 vCPUs (AMD EPYC)"}, {"method": "PBEsol", "program": "our DFT code", "values": {"formation energy": -2.636}, "volume_above_measured_percent": -0.3, "vCPU_hours": 0.63, "longest_run": "Our DFT code, PBEsol relaxation (80 atoms, 3×3×3 k-mesh, 6 steps): 54 s on 16 vCPUs (AMD EPYC)"}, {"method": "PBEsol", "program": "VASP 6.6.1", "values": {"formation energy": -2.634}, "volume_above_measured_percent": 0.0}, {"method": "revPBE", "program": "our DFT code", "values": {"formation energy": -2.374}, "volume_above_measured_percent": 5.5, "vCPU_hours": 0.88, "longest_run": "Our DFT code, revPBE single point (80 atoms, 3×3×3 k-mesh, spin-polarised): 91 s on 16 vCPUs (Intel Xeon)"}, {"method": "RPBE", "program": "our DFT code", "values": {"formation energy": -2.359}, "volume_above_measured_percent": 6.3, "vCPU_hours": 0.58, "longest_run": "Our DFT code, RPBE relaxation (80 atoms, 3×3×3 k-mesh, 6 steps): 53 s on 16 vCPUs (AMD EPYC)"}], "GGAs with dispersion forces": [{"method": "BEEF-vdW", "program": "VASP 6.6.1", "values": {"formation energy": -2.551}, "volume_above_measured_percent": 4.6}, {"method": "optB86b-vdW", "program": "VASP 6.6.1", "values": {"formation energy": -2.724}, "volume_above_measured_percent": 1.5}, {"method": "PBE+D3", "program": "our DFT code", "values": {"formation energy": -2.616}, "volume_above_measured_percent": 1.5, "vCPU_hours": 0.52, "longest_run": "Our DFT code, PBE+D3 relaxation (80 atoms, 3×3×3 k-mesh, 5 steps): 43 s on 16 vCPUs (AMD EPYC)"}, {"method": "rev-vdW-DF2", "program": "VASP 6.6.1", "values": {"formation energy": -2.705}, "volume_above_measured_percent": 1.8}, {"method": "revPBE+D3", "program": "our DFT code", "values": {"formation energy": -2.543}, "volume_above_measured_percent": 1.7, "vCPU_hours": 0.59, "longest_run": "Our DFT code, revPBE+D3 relaxation (80 atoms, 3×3×3 k-mesh, 6 steps): 52 s on 16 vCPUs (AMD EPYC)"}, {"method": "rVV10", "program": "VASP 6.6.1", "values": {"formation energy": -2.706}, "volume_above_measured_percent": 4.6}, {"method": "vdW-DF-cx", "program": "VASP 6.6.1", "values": {"formation energy": -2.679}, "volume_above_measured_percent": 0.5}, {"method": "vdW-DF2", "program": "VASP 6.6.1", "values": {"formation energy": -2.748}, "volume_above_measured_percent": 8.6}, {"method": "vdW-DF3-opt2", "program": "VASP 6.6.1", "values": {"formation energy": -2.74}, "volume_above_measured_percent": 1.4}], "meta-GGAs": [{"method": "LAK", "program": "VASP 6.6.1", "values": {"formation energy": -2.846}, "volume_above_measured_percent": 3.0, "notes_on_the_results": {"notes": ["Its formation energy is from hcp Y (space group P6_3/mmc, ferromagnetic in LAK, unlike the real metal), α-Ga (space group Cmce) and O₂ molecules."]}}, {"method": "MS2", "program": "VASP 6.6.1", "values": {"formation energy": -2.626}, "volume_above_measured_percent": 0.6, "notes_on_the_results": {"notes": ["Its formation energy is from hcp Y (space group P6_3/mmc, ferromagnetic in MS2, unlike the real metal), α-Ga (space group Cmce) and O₂ molecules."]}}, {"method": "revTPSS", "program": "VASP 6.6.1", "notes": ["In our tests this functional took one or more elements, which it isn't run on, to energies that seem too low by over 0.1 eV per atom. A compound could do the same."], "values": {"formation energy": -2.596}, "volume_above_measured_percent": 1.8}, {"method": "r²SCAN", "program": "our DFT code", "values": {"formation energy": -2.82, "cohesive energy": 5.85}, "volume_above_measured_percent": 0.2, "vCPU_hours": 0.25, "H100_GPU_hours": 0.0044, "longest_run": "Our DFT code, r²SCAN single point with band energies (80 atoms, 3×3×3 k-mesh, bands at 2 k-points): 82 s on 4 vCPUs (Intel Xeon 6975P-C)", "notes_on_the_results": {"notes": ["Its formation energy is from hcp Y (space group P6_3/mmc, ferromagnetic in r²SCAN, unlike the real metal; the moments lower it by about 40 meV per atom), α-Ga (space group Cmce) and O₂ molecules."]}}, {"method": "r²SCAN", "program": "VASP 6.6.1", "values": {"formation energy": -2.808, "cohesive energy": 5.82}, "volume_above_measured_percent": 0.6, "notes_on_the_results": {"notes": ["Its formation energy is from hcp Y (space group P6_3/mmc, ferromagnetic in r²SCAN, unlike the real metal; the moments lower it by about 40 meV per atom), α-Ga (space group Cmce) and O₂ molecules."]}}, {"method": "r²SCAN", "program": "ABINIT 10.8.3", "notes": ["With this program's PAW files, the formation energies of some oxides, nitrides and fluorides lay 0.04 to 0.07 eV per atom from another program's in tests."], "values": {"formation energy": -2.811}, "volume_above_measured_percent": 0.3, "notes_on_the_results": {"notes": ["Its formation energy is from hcp Y (space group P6_3/mmc, ferromagnetic in r²SCAN, unlike the real metal; the moments lower it by about 40 meV per atom), α-Ga (space group Cmce) and O₂ molecules."]}}, {"method": "r²SCAN+D3", "program": "our DFT code", "values": {"formation energy": -2.864}, "volume_above_measured_percent": -0.6, "vCPU_hours": 0.63, "longest_run": "Our DFT code, r²SCAN+D3 relaxation (80 atoms, 3×3×3 k-mesh, 5 steps): 54 s on 16 vCPUs (AMD EPYC)", "notes_on_the_results": {"notes": ["Its formation energy is from hcp Y (space group P6_3/mmc, ferromagnetic in r²SCAN+D3, unlike the real metal; the moments lower it by about 40 meV per atom), α-Ga (space group Cmce) and O₂ molecules."]}}, {"method": "r²SCAN+D4", "program": "our DFT code", "values": {"formation energy": -2.872}, "volume_above_measured_percent": -0.6, "vCPU_hours": 0.83, "longest_run": "Our DFT code, r²SCAN+D4 single point (80 atoms, 3×3×3 k-mesh, spin-polarised): 78 s on 16 vCPUs (Intel Xeon)", "notes_on_the_results": {"notes": ["Its formation energy is from hcp Y (space group P6_3/mmc, ferromagnetic in r²SCAN+D4, unlike the real metal; the moments lower it by about 40 meV per atom), α-Ga (space group Cmce) and O₂ molecules."]}}, {"method": "r²SCAN+rVV10", "program": "our DFT code", "values": {"formation energy": -2.882, "cohesive energy": 6.0}, "volume_above_measured_percent": -0.6, "vCPU_hours": 0.95, "longest_run": "Our DFT code, r²SCAN+rVV10 single point (80 atoms, 3×3×3 k-mesh, spin-polarised): 71 s on 16 vCPUs (Intel Xeon)", "notes_on_the_results": {"notes": ["Its formation energy is from hcp Y (space group P6_3/mmc, ferromagnetic in r²SCAN+rVV10, unlike the real metal; the moments lower it by about 40 meV per atom), α-Ga (space group Cmce) and O₂ molecules."]}}, {"method": "SCAN", "program": "VASP 6.6.1", "values": {"formation energy": -2.807}, "volume_above_measured_percent": 0.1, "notes_on_the_results": {"notes": ["Its formation energy is from hcp Y (space group P6_3/mmc, ferromagnetic in SCAN, unlike the real metal), α-Ga (space group Cmce) and O₂ molecules."]}}], "hybrid functionals": [{"method": "B3LYP", "program": "our DFT code", "values": {"formation energy": -2.784}, "volume_above_measured_percent": 2.8, "vCPU_hours": 13, "H100_GPU_hours": 0.0044, "longest_run": "Our DFT code, B3LYP relaxation (80 atoms, 2×2×2 k-mesh, 5 steps): 21 min on 32 vCPUs (AMD EPYC)", "notes_on_the_results": {"notes": ["Its formation energy is from hcp Y (space group P6_3/mmc, antiferromagnetic in the lowest state that our search found in B3LYP, unlike the real metal), α-Ga (space group Cmce) and O₂ molecules."]}}, {"method": "HSE06", "program": "our DFT code", "values": {"formation energy": -2.677}, "volume_above_measured_percent": 0.1, "vCPU_hours": 9.7, "H100_GPU_hours": 0.0044, "longest_run": "Our DFT code, HSE06 relaxation (80 atoms, 2×2×2 k-mesh, 4 steps): 13 min on 32 vCPUs (Intel Xeon)", "notes_on_the_results": {"notes": ["Its formation energy is from hcp Y (space group P6_3/mmc, ferromagnetic in the lowest state that our search found in HSE06, unlike the real metal; the moments lower it by about 50 meV per atom), α-Ga (space group Cmce) and O₂ molecules."]}}, {"method": "HSE06", "program": "VASP 6.6.1", "values": {"formation energy": -2.67}, "volume_above_measured_percent": 0.3, "notes_on_the_results": {"notes": ["Its formation energy is from hcp Y (space group P6_3/mmc, ferromagnetic in the lowest state that our search found in HSE06, unlike the real metal; the moments lower it by about 50 meV per atom), α-Ga (space group Cmce) and O₂ molecules."]}}, {"method": "HSE06+D3", "program": "our DFT code", "values": {"formation energy": -2.768}, "volume_above_measured_percent": -2.1, "vCPU_hours": 6.1, "longest_run": "Our DFT code, HSE06+D3 relaxation (80 atoms, 2×2×2 k-mesh, 4 steps): 6.9 min on 32 vCPUs (AMD EPYC)", "notes_on_the_results": {"notes": ["Its formation energy is from hcp Y (space group P6_3/mmc, antiferromagnetic in the lowest state that our search found in HSE06+D3, unlike the real metal), α-Ga (space group Cmce) and O₂ molecules."]}}, {"method": "HSEsol", "program": "our DFT code", "values": {"formation energy": -2.775}, "volume_above_measured_percent": -2.4, "vCPU_hours": 11, "H100_GPU_hours": 0.0044, "longest_run": "Our DFT code, HSEsol relaxation (80 atoms, 2×2×2 k-mesh, 5 steps): 18 min on 32 vCPUs (Intel Xeon)", "notes_on_the_results": {"notes": ["Its formation energy is from hcp Y (space group P6_3/mmc, ferromagnetic in the lowest state that our search found in HSEsol, unlike the real metal), α-Ga (space group Cmce) and O₂ molecules."]}}, {"method": "PBE0", "program": "our DFT code", "values": {"formation energy": -2.694}, "volume_above_measured_percent": 0.0, "vCPU_hours": 8.7, "H100_GPU_hours": 0.0044, "longest_run": "Our DFT code, PBE0 relaxation (80 atoms, 2×2×2 k-mesh, 4 steps): 12 min on 32 vCPUs (Intel Xeon)", "notes_on_the_results": {"notes": ["Its formation energy is from hcp Y (space group P6_3/mmc, ferromagnetic in the lowest state that our search found in PBE0, unlike the real metal), α-Ga (space group Cmce) and O₂ molecules."]}}, {"method": "r²SCAN0", "program": "our DFT code", "values": {"formation energy": -2.884}, "volume_above_measured_percent": -1.6, "vCPU_hours": 9.6, "H100_GPU_hours": 0.0044, "longest_run": "Our DFT code, r²SCAN0 relaxation (80 atoms, 2×2×2 k-mesh, 4 steps): 15 min on 32 vCPUs (Intel Xeon)", "notes_on_the_results": {"notes": ["Its formation energy is from hcp Y (space group P6_3/mmc, antiferromagnetic in the lowest state that our search found in r²SCAN0, unlike the real metal), α-Ga (space group Cmce) and O₂ molecules."]}}, {"method": "r²SCANh", "program": "our DFT code", "values": {"formation energy": -2.847}, "volume_above_measured_percent": -0.5, "vCPU_hours": 6.3, "H100_GPU_hours": 0.0044, "longest_run": "Our DFT code, r²SCANh relaxation (80 atoms, 2×2×2 k-mesh, 4 steps): 8.2 min on 32 vCPUs (AMD EPYC)", "notes_on_the_results": {"notes": ["Its formation energy is from hcp Y (space group P6_3/mmc, ferromagnetic in the lowest state that our search found in r²SCANh, unlike the real metal; the moments lower it by about 75 meV per atom), α-Ga (space group Cmce) and O₂ molecules."]}}]}, "without_a_value": [{"methods": ["AM05 in VASP"], "why": "Our set-up doesn't run it."}, {"methods": ["optB88-vdW in VASP"], "why": "Our set-up doesn't run it."}, {"methods": ["r²SCAN-L in VASP"], "why": "Our set-up doesn't run it."}, {"methods": ["OFR2 in VASP"], "why": "Our set-up doesn't run it."}]}